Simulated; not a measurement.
{"fragment": "(CH3)2NNH2", "formula": "C2H8N2", "covered_by": "(EtCp)*, 3 in the cell, or 1.9 a nm²", "abbreviations": {"EtCp": "ethylcyclopentadienyl, C7H9"}, "face": "Ru(0001)", "about": "Part of a network of reactions for the thermal atomic layer deposition of Ru on itself. The slab was cut from the crystal at rev-vdW-DF2's lattice (a = 2.711, c = 4.276 Å), and is 6.4 Å thick, with its lowest 50% of atoms held. In rev-vdW-DF2's tests of this slab with Cl, CO and an adatom, a finer k-mesh than the energies' moved an energy of adsorption by up to 0.01 eV (0.5%), a wider cell (where the site was the same) by 0.01 eV (0.6%), and more held layers by 0.07 eV (3.3%), where the percentages are of those energies' mean size.", "method": "Plane-wave PAW DFT in our DFT code. rev-vdW-DF2 made the structures and vibrations, from starts that learned potentials proposed, and r²SCAN+rVV10, optB88-vdW and RPBE are single points on those structures. optB88-vdW is close kin to rev-vdW-DF2, so their agreement shows little. RPBE has no dispersion, so it binds large fragments too weakly, to the slab and to each other. A star marks what is adsorbed. Energies are electronic, with no zero-point energy unless they say so. PET-MAD ran with D3 dispersion. The slab is Ru100, with its lowest 50 atoms held, in a cell of 1.59 nm² by 25 Å, with a dipole correction. Its k-mesh is 2×2 shifted for structures and 3×3 shifted for energies, which are extrapolated from a Gaussian smearing of 0.2 eV. Each energy had a search for lower electronic states. rev-vdW-DF2's also tested for a magnet, and the other methods have spin only where it found one. In a bond or a structure the slab's atoms are marked (s) and the layer's (l), and z is from the slab's highest atom under the layer alone. Atoms count as bonded within 1.22 times the sum of their covalent radii plus 0.1 Å, and hollows of different stacking aren't told apart. Wavenumbers are with the slab held still, so by the reduced mass the stretch of a bond to one of its atoms is too low, by up to about half where that atom is much the lighter. The layer is held still too, so the stretch of a heavy atom's bond to one of its light atoms can be several times too low. The layer's copies are spectators, and whatever the equation names is added to them. Every structure has that same count, which stay whole on the slab but are arranged anew, and its energy is taken against the layer alone, as its own search arranged it, which needn't be the lowest way. What is added can squeeze the spectators into the rest of a small cell, which can cost more than on a wide face at this coverage. Only a metal atom that is added, bare or in a complex, may bond to spectators, and not if one of its ligands is their like. Any other bond to one counts as another species, and so as another step. Whether such a layer would form, or last at a process's temperature, isn't tested here.", "the_layer_alone_in_rev-vdW-DF2": {"copies_by_their_bonds": {"C to 1 Ru (×4); C to 2 Ru": 2, "C to 1 Ru (×5)": 1}}, "known_errors": ["Against 9 binding energies of H, O and small molecules on Ru, Rh and Ir, derived from measurements, the mean absolute error was 0.33 eV (29% of the mean size) in rev-vdW-DF2, 0.49 (43%) in r²SCAN+rVV10, 0.33 (29%) in optB88-vdW and 0.29 (25%) in RPBE. In rev-vdW-DF2, all of them were too strong. RPBE's error is mostly that of NH₃ and two alkanes, which it binds too weakly or not at all. In rev-vdW-DF2, 7 differences between them of over 0.2 eV (0.61 on average) were 25% off, and 100% had the right sign. So rev-vdW-DF2 missed our pass mark (0.2 eV and 25%, with differences under 50% off and 85% right in sign). Trends between faces are barely tested. No measured case had a halogen, a precursor or a large ligand, or was on Mo or a compound.", "That check is of clean faces. Among spectators only two values were checked, water's binding among O on Ru and CO's barrier to burning among O on Rh (with 0.44 of a layer, against the measured 0.5), and the mean absolute error was 0.18 eV (20% of the mean size) in rev-vdW-DF2, 0.33 (37%) in r²SCAN+rVV10, 0.18 (21%) in optB88-vdW and 0.27 (30%) in RPBE. These are too few for a pass.", "A lower arrangement may exist. A fragment that is no step's reactant has seldom had such a start.", "Of 161 random states and tops on covered faces, a search twice as long from another seed found one lower by over 0.1 eV for 29 (18%), by 1.12 eV at most, and only a higher one for 25. It found one for 1 of the 2 that had none.", "In 14 random cases with no spin in the narrower cells, VASP's r²SCAN+rVV10 gave the saddles' heights over their two ends within 0.008 eV of this program's on average (1.0% of their mean size), and 0.04 eV at worst."], "search": "The learned potential PET-MAD relaxed 73 starts, and then 32 changes to the lowest. Another learned potential relaxed the lowest again. DFT relaxed 4 of the proposed structures.", "reaction": "(CH3)2NNH2(g) → (CH3)2NNH2*", "its_energy_eV": {"covered": {"rev-vdW-DF2": -1.14, "r²SCAN+rVV10": -1.32, "optB88-vdW": -1.23, "signs": "differ, but only by RPBE's"}, "clean": {"rev-vdW-DF2": -1.81, "r²SCAN+rVV10": -2.06, "optB88-vdW": -1.81, "RPBE": -0.49}}, "rise_from_the_clean_face_eV": {"rev-vdW-DF2": 0.67, "r²SCAN+rVV10": 0.75, "optB88-vdW": 0.58, "signs": "agree"}, "in_rev-vdW-DF2": {"bonded": "N to 1 Ru (×2)", "bonded_on_the_clean_face": "N to 1 Ru (×2)", "bonds_to_the_slab_Å": {"N5–Ru(s)": [2.35], "N10–Ru(s)": [2.19]}, "own_bonds_Å": {"C1–N5": 1.47, "N5–C6": 1.48, "N5–N10": 1.48}, "bader_charge_e": 0.11, "bader_charges_e": {"C1": 0.29, "N5": -0.65, "C6": 0.28, "N10": -0.69}, "work_function_eV": {"the_layer_alone": 3.76, "with_it": 3.22}, "wavenumbers_cm-1": "68 101 111 180 196 275 289 352 378 432 489 519 748 912 986 1028 1066 1086 1151 1191 1284 1364 1388 1394 1407 1415 1430 1528 2847 2872 2921 2950 3019 3040 3230 3321", "to_the_nearest_spectators_Å": ["H4–H(l) 2.18", "H3–H(l) 2.32", "H8–H(l) 2.42"], "structure_Å": "C1 0.00 0.00 2.90; H2 -0.23 0.38 3.92; H3 0.51 0.77 2.30; H4 0.66 -0.87 2.96; N5 -1.23 -0.42 2.20; C6 -1.94 -1.42 3.02; H7 -2.86 -1.72 2.49; H8 -1.29 -2.31 3.10; H9 -2.16 -1.02 4.03; N10 -2.08 0.78 2.03; H11 -1.81 1.50 2.72; H12 -3.06 0.51 2.22; Ru(s) -0.86 -0.97 -0.05; Ru(s) -2.19 1.36 -0.08; H(l) 2.83 -0.81 2.74; H(l) 0.67 3.07 2.48; H(l) -1.05 -4.63 2.48"}, "notes": ["Some of the clean face's values are from a cell of another width."], "run_times": ["a search for a fragment's layers with the learned potential PET-MAD (244 atoms): 4,527 s on 16 vCPUs (AMD EPYC).", "anneals by molecular dynamics, and relaxations with a learned potential, and not DFT (148 atoms): 138 s on one shared H100.", "relaxations with a learned potential, and not DFT, 2 runs (148 to 160 atoms): 2 s each on one shared H100.", "rev-vdW-DF2 relaxation of a slab in our DFT code, 8 runs (148 to 160 atoms): 374 to 856 s each on 16 vCPUs (AMD EPYC, Intel Xeon).", "rev-vdW-DF2 single point on a slab in our DFT code, with a search for lower electronic states, 4 runs (148 to 160 atoms): 71 to 922 s each on 16 vCPUs (AMD EPYC).", "a search for a fragment's poses with the learned potential PET-MAD (112 atoms): 613 s on 16 vCPUs (AMD EPYC).", "a search for a fragment's poses among spectators with the learned potential PET-MAD (160 atoms): 774 s on 16 vCPUs (AMD EPYC).", "r²SCAN+rVV10 single point on a slab in our DFT code, with a search for lower electronic states, 2 runs (148 to 160 atoms): 278 to 371 s each on 16 vCPUs (AMD EPYC).", "optB88-vdW single point on a slab in our DFT code, with a search for lower electronic states, 2 runs (148 to 160 atoms): 160 to 296 s each on 16 vCPUs (AMD EPYC, Intel Xeon).", "RPBE single point on a slab in our DFT code, with a search for lower electronic states, 2 runs (148 to 160 atoms): 97 to 159 s each on 16 vCPUs (AMD EPYC).", "rev-vdW-DF2 force constants of an adsorbate by finite differences in our DFT code, 2 runs (160 atoms): 1,372 to 7,537 s each on 16 vCPUs (AMD EPYC, Intel Xeon)."]}